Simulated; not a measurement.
{"formula": "CeThIr2P2", "space_group": "P-3m1", "property": "plasma frequency and Fermi velocity", "method": {"name": "r²SCAN", "program": "The DFT code and BoltzTraP2 26.3.1", "known_error": "In our tests on 28 metals, its plasma frequencies missed the measured ones by 13% in the median and were mostly too high, most of all in the magnets Fe and FeSn, at 1.7 and 2.6 times the measured."}, "notes": ["BoltzTraP2 interpolated the bands from 783 irreducible k-points. The sums over the Fermi surface are at 300 K, without spin–orbit coupling, averaged over magnetic domains. The plasma frequency is Drude's, unscreened. All electrons are taken to have one mean free path λ, which isn't calculated. Correlations that make electrons heavier are left out.", "These are the figures of the magnetic order that is given, and can change much with that order.", "Where Ce's 4f states lie at the Fermi level, their correlation can make the real velocity and plasma frequency far lower.", "The remaining notes are on the crystal's structure and ground state.", "r²SCAN leaves the 4f electron of trivalent Ce at the Fermi level, which can make an insulator a metal. A partly filled 4f shell has several states in r²SCAN, and a calculation can end in one that is up to 0.1 eV per atom above the lowest."], "caution": "The crystal's structure or ground state is in some doubt; see the notes after the results.", "values": {"plasma_frequency_eV": 2.15, "rms_fermi_velocity_1e5_m_per_s": 2.38, "resistivity_times_mean_free_path_1e-16_ohm_m2": 29.7, "lowest_plasma_frequency_eV": 1.83, "highest_plasma_frequency_eV": 2.3, "resistivity_times_mean_free_path_along_best_axis_1e-16_ohm_m2": 26.4, "resistivity_times_mean_free_path_along_worst_axis_1e-16_ohm_m2": 39.6}, "structure": {"cell": {"a": 4.121, "c": 8.026}, "sites": [["Ce", "1a", 0, 0, 0], ["Th", "1b", 0, 0, 0.5], ["Ir", "2d", "1/3", "2/3", 0.2627], ["P", "2d", "1/3", "2/3", 0.769]], "relaxed_in": "r²SCAN", "starting_structure": "a calculated one from the Alexandria database"}, "ground_state": {"method": "r²SCAN", "program": "dft", "energy_above_hull_meV_per_atom": 0, "magnetic_order": "antiferromagnetic"}, "notes_on_the_results": {"notes": ["The plasma frequency is 2.30 eV in the ab plane and 1.83 along c, with a root mean square of 2.15. On their own k-mesh, these sums have 0.62 states per eV and atom at the Fermi level.", "The resistivity times λ is 26.4 × 10⁻¹⁶ Ω m² in the ab plane and 39.6 along c, with a harmonic mean of 29.7.", "The remaining notes are on the crystal's structure and ground state.", "DFT often gives a metal weak moments that the real one lacks, so this one's may not be real."]}, "run_times": {"this_property": ["r²SCAN single point with band energies, 6 runs (12 atoms, 432 k-points, spin-polarised): from 48 s (bands at 112 k-points) to 2.0 min (bands at 320 k-points) on 16 vCPUs (Intel Xeon), summing to 7.1 min.", "BoltzTraP2, band interpolation and Boltzmann transport, 3 runs (12 atoms, 18 bands): from 5 s (112 irreducible k-points) to 8 s (783 irreducible k-points) on 4 vCPUs (AMD EPYC), summing to 18 s.", "Together these used 1.9 vCPU-hours."]}}